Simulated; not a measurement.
{"material": "amorphous TeO₂", "defect": "interstitial N", "method": "These results are calculated by density functional theory, in the hybrid HSE06 unless a key names another functional. The film is modelled by 6 periodic cells, with no surface, which were chosen from 8 for a low energy and a wide gap. First the learned potential PET-MAD-S 1.6 quenched them from the melt at about 50 K/ps, with springs to keep hot anions from pairing. r²SCAN then aged each by keeping whichever of over 100 local disturbances lowered it, and r²SCAN+rVV10 relaxed it to zero stress. Plain r²SCAN then relaxed its atoms once more. Each site is a random hollow of a cell. The film only relaxes about the defect, and isn't melted or annealed with it, so an impurity that was there during growth may be bonded otherwise. The search can move the defect by a bond or more, and to another place at each charge. Our plane-wave PAW DFT code relaxed each charge at fixed volume and spin, first in r²SCAN (500 eV) from distorted starts and from the neighbouring charges' structures, and then in HSE06 (450 eV) from the best of those, at Γ. Spin–orbit coupling and zero-point motion are left out. Charged cells have Kumagai and Oba's correction, and vertical levels that of Gake et al., both in our own code, with the film's dielectric constants from perturbation theory in r²SCAN, at Γ in one to three of its cells.", "known_error": "In our tests, mostly on vacancies, H and main-group guests in oxides and nitrides, a site's thermodynamic level in HSE06 moved by 0.05 eV in VASP at the same structures (root mean square), by 0.2 in a cell four times as large, and by 0.2 with 60% more starts, which moved a mean of six sites by 0.1. Most hardly moved, and a few by 1 eV or more. Those starts moved HSE06's vertical levels by 0.4 eV, and formation energies in both HSE06 and r²SCAN by 0.2, apart from two sites in Si₃N₄. Where we compared them, HSE06's gaps of such cells lay from about 1.5 eV under measured ones (SiO₂ and AlN) to about 1 over (Nb₂O₅), so whether a level near an edge is in a real film's gap isn't settled.", "check_against_measurements": "In HSE06, eleven vertical levels in amorphous oxides were 0.9 eV from measured absorption, photoemission and detrapping energies (root mean square), which misses our bar of 0.6, though an absorption also has the attraction that these leave out. The error in a change was 1.2 eV, against 2.1 for predicting none. HSE06's thermodynamic levels in two silicate glasses failed against redox potentials in melts: under 80% of pairs were in order, and changes were worse than predicting none. A melt compensates each charge and these cells don't, and the errors follow the defect's charge, by about 1 eV for each unit.", "definitions": "A level is the Fermi level at which two relaxed charges are equal in energy, whatever barrier lies between them. A vertical level keeps the atoms of its first charge, and has no attraction between electron and hole. Each method's edges are its own highest filled and lowest empty levels of the same cell with nothing added. They can be tail states, and they and the film's own traps can lie on the miscoordinated atoms that a fast quench leaves. U is the level at which a charge gains an electron less that at which it loses one. It is given only at sites where every carrier is on or beside the defect, so its mean needn't be the difference of the mean levels. A carrier counts as spread if under about half of it lies in a sphere of 15 atoms' volume. So small a cell can't hold a shallow, hydrogen-like state. A state with no unpaired electron is spin-restricted. Each method has its own state of each charge, which is the lowest that it found, except that one with a spread carrier has to be 0.7 eV lower to count, and one with a carrier trapped elsewhere 0.5 eV. Charges that weren't tried can be lower, as the film itself can trap further carriers. A bond is any contact within 0.45 Å of the covalent radii's sum that no third atom bridges at over 80°. Formation energies have the Fermi level at the method's own valence edge, and exchange atoms with N₂ molecules. They leave out what the glass itself gained, where undoing the defect shows a gain. An atom's spin or share is that in its Voronoi cell.", "charges_tried": ["+1", "0", "−1", "−2", "−3"], "site": "1 of 6", "place_angstrom": [3.87, 4.01, 6.64], "the_host_cells_atoms_by_number_of_bonds_in_r2scan": {"O": {"1": 5, "2": 60, "3": 3}, "Te": {"3": 7, "4": 22, "5": 5}}, "structure_before_relaxing_made_from_the_r2scan_host": {"lattice_angstrom": [[11.894, 0.206, -0.217], [0.2, 11.79, -0.19], [-0.205, -0.193, 11.288]], "positions_angstrom": {"O1": [2.21, 4.46, 8.85], "O2": [6.53, 3.97, 1.9], "O3": [2.12, 2.69, 11.15], "O4": [11.1, 4.99, 8.81], "O5": [1.44, 1.17, 5.72], "O6": [6.13, 6.05, 4.78], "O7": [7.76, 10.68, 8.8], "O8": [3.47, 2.15, 4.01], "O9": [0.58, 11.64, 7.72], "O10": [4.04, 11.65, 2.13], "O11": [8.65, 6.11, 3.17], "O12": [6.96, 3.27, 10.67], "O13": [4.02, 6.39, 2.99], "O14": [11.91, 0.46, 3.12], "O15": [9.44, 11.64, 6.74], "O16": [11.29, 5.14, 3.7], "O17": [0.77, 2.65, 7.85], "O18": [10.37, 1.85, 8.34], "O19": [0.16, 1.11, 0.31], "O20": [1.53, 3.84, 5.08], "O21": [10.09, 8.66, 6.51], "O22": [5.46, 8.02, -0.39], "O23": [8.98, 9.39, 4.26], "O24": [7.73, 1.47, 8.66], "O25": [0.63, 7.56, 5.93], "O26": [10.71, 2.7, 3.74], "O27": [9.39, 2.39, 10.83], "O28": [6.33, 3.64, 8.11], "O29": [0.35, 8.3, 0.06], "O30": [11.64, 10.17, 4.73], "O31": [12.02, 7.44, 8.4], "O32": [8.0, 5.2, 6.69], "O33": [4.45, 2.4, 1.49], "O34": [3.13, 10.97, 8.52], "O35": [6.31, 9.31, 4.56], "O36": [0.74, 5.66, 11.02], "O37": [1.7, 5.24, 2.71], "O38": [11.4, 3.94, 1.26], "O39": [2.45, 9.65, 5.96], "O40": [6.12, 10.71, 0.48], "O41": [1.03, 10.29, 10.0], "O42": [5.08, 10.09, 6.92], "O43": [4.25, 8.02, 4.93], "O44": [8.81, 5.07, 0.49], "O45": [7.54, 7.85, 6.52], "O46": [4.6, 9.09, 2.47], "O47": [10.01, 6.34, 5.62], "O48": [10.79, 3.91, 6.27], "O49": [5.95, 3.59, 5.44], "O50": [4.11, 0.69, 6.38], "O51": [7.52, 6.53, 9.45], "O52": [8.77, 10.65, 0.3], "O53": [3.41, 1.8, 8.74], "O54": [6.19, 1.81, 3.61], "O55": [4.81, 6.1, 9.04], "O56": [1.64, 10.48, 1.33], "O57": [2.61, 7.63, 10.27], "O58": [3.59, 5.32, 0.14], "O59": [3.02, 0.16, 11.17], "O60": [1.59, 7.94, 3.24], "O61": [7.55, 11.6, 4.53], "O62": [8.55, 2.24, 5.02], "O63": [9.66, 8.86, 9.7], "O64": [9.25, 0.77, 2.26], "O65": [7.17, 1.32, 0.73], "O66": [2.77, 7.43, 7.61], "O67": [7.71, 7.5, 0.85], "O68": [11.44, 9.77, 2.12], "Te69": [6.1, 5.13, 6.54], "Te70": [9.26, 6.58, 1.53], "Te71": [10.16, 0.87, 3.9], "Te72": [7.91, 9.32, 10.11], "Te73": [1.35, 8.66, 7.29], "Te74": [10.76, 8.46, 4.71], "Te75": [4.12, 7.83, 9.1], "Te76": [2.84, 1.34, 1.45], "Te77": [12.37, 4.76, 7.45], "Te78": [7.64, 11.56, 1.57], "Te79": [4.21, 9.98, 5.25], "Te80": [1.49, 0.18, 9.62], "Te81": [2.44, 6.72, 0.54], "Te82": [5.63, 7.49, 3.6], "Te83": [6.3, 6.21, 10.78], "Te84": [2.8, 2.44, 5.76], "Te85": [0.64, 3.61, 3.24], "Te86": [5.13, 3.34, 3.06], "Te87": [1.01, 10.26, 3.34], "Te88": [6.88, 1.57, 5.43], "Te89": [11.19, 6.9, 9.94], "Te90": [11.53, 1.53, 6.77], "Te91": [3.37, 3.54, 10.01], "Te92": [9.76, 4.54, 4.77], "Te93": [4.47, 0.24, 8.17], "Te94": [7.79, 9.93, 5.64], "Te95": [7.96, 3.34, 9.02], "Te96": [9.04, 7.0, 7.18], "Te97": [11.92, 10.37, 0.14], "Te98": [2.41, 6.52, 4.06], "Te99": [9.42, 11.98, 8.54], "Te100": [8.15, 3.11, 1.05], "Te101": [4.36, 10.14, 0.96], "Te102": [11.28, 2.83, 10.88], "N103": [3.87, 4.01, 6.64]}}, "gap_in_hse06_ev": 4.0, "gap_in_r2scan_ev": 3.18, "levels": [{"charges": "+1/0", "above_valence_edge_in_hse06_ev": 1.96, "below_conduction_edge_in_hse06_ev": 2.04, "above_valence_edge_in_r2scan_ev": 1.44}, {"charges": "0/−1", "above_valence_edge_in_hse06_ev": 2.47, "below_conduction_edge_in_hse06_ev": 1.53, "above_valence_edge_in_r2scan_ev": 1.93}, {"charges": "−1/−2", "above_valence_edge_in_hse06_ev": 2.62, "below_conduction_edge_in_hse06_ev": 1.39, "above_valence_edge_in_r2scan_ev": 1.97, "notes_on_hse06": ["Here neither charge is the lowest anywhere in the gap."]}, {"charges": "−2/−3", "above_valence_edge_in_hse06_ev": 1.11, "below_conduction_edge_in_hse06_ev": 2.89, "above_valence_edge_in_r2scan_ev": 0.71}, {"charges": "−1/−3", "above_valence_edge_in_hse06_ev": 1.86, "below_conduction_edge_in_hse06_ev": 2.14, "above_valence_edge_in_r2scan_ev": 1.34}, {"charges": "0/−3", "above_valence_edge_in_hse06_ev": 2.06, "below_conduction_edge_in_hse06_ev": 1.94, "above_valence_edge_in_r2scan_ev": 1.54}], "vertical_levels": [{"from_charge": "+1", "to_charge": "0", "above_valence_edge_in_hse06_ev": 3.12, "below_conduction_edge_in_hse06_ev": 0.89}, {"from_charge": "0", "to_charge": "+1", "above_valence_edge_in_hse06_ev": 0.65, "below_conduction_edge_in_hse06_ev": 3.35}, {"from_charge": "0", "to_charge": "−1", "above_valence_edge_in_hse06_ev": 4.16, "below_conduction_edge_in_hse06_ev": -0.16, "notes_on_hse06": ["Here it lies within the conduction band."]}, {"from_charge": "−2", "to_charge": "−3", "above_valence_edge_in_hse06_ev": 2.55, "below_conduction_edge_in_hse06_ev": 1.45}], "u_by_charge_in_hse06_ev": {"0": 0.51, "−1": 0.14, "−2": -1.51}, "states_in_hse06": [{"charge": "+1", "unpaired_electrons": 0, "carriers": "on or beside the defect", "lowest_of_the_charges_tried_at_fermi_levels": "below 1.96 eV", "formation_energy_in_hse06_ev": 1.1, "formation_energy_in_r2scan_ev": 1.42, "correction_included_in_hse06_ev": 0.13, "bonds_of_the_added_N": "O at 1.17, Te at 2.25 Å", "new_bonds_between_anions": ["O1–N103 at 1.17 Å"], "unpaired_electrons_tried_in_either_method": [0, 2], "starts": {"HSE06": 1, "r²SCAN": 33}, "largest_force_ev_per_angstrom": 0.035, "relaxed_positions_of_atoms_that_moved_over_0.15_angstrom": {"O1": [3.25, 4.53, 7.72], "O3": [2.24, 2.66, 11.22], "O4": [10.9, 5.05, 8.64], "O15": [9.64, 11.66, 6.86], "O18": [10.46, 1.85, 8.46], "O36": [0.84, 5.64, 10.75], "O48": [10.64, 3.91, 6.17], "O51": [7.59, 6.77, 9.42], "O53": [3.61, 1.8, 8.89], "O55": [4.91, 6.35, 8.96], "O58": [3.69, 5.33, 0.02], "O63": [9.74, 8.85, 9.88], "Te75": [4.1, 8.01, 9.13], "Te77": [12.02, 4.77, 7.2], "Te83": [6.3, 6.32, 10.65], "Te91": [3.73, 3.27, 10.28], "Te92": [9.64, 4.62, 4.6], "N103": [2.59, 4.35, 8.67]}}, {"charge": "0", "unpaired_electrons": 1, "carriers": "on or beside the defect", "lowest_of_the_charges_tried_at_fermi_levels": "above 1.96 eV and below 2.06 eV", "formation_energy_in_hse06_ev": 3.06, "formation_energy_in_r2scan_ev": 2.87, "bonds_of_the_added_N": "O at 1.27, Te at 2.12, Te at 2.33 Å", "new_bonds_between_anions": ["O1–N103 at 1.27 Å"], "atoms_with_most_spin": [{"atom": "N103", "spin": 0.49}, {"atom": "O1", "spin": 0.44, "from_the_added_atom_angstrom": 1.3, "bonds": "N at 1.27 Å"}], "unpaired_electrons_tried_in_either_method": [1, 3], "starts": {"HSE06": 1, "r²SCAN": 34}, "largest_force_ev_per_angstrom": 0.024, "relaxed_positions_of_atoms_that_moved_over_0.15_angstrom": {"O1": [3.19, 4.58, 7.56], "O36": [0.84, 5.64, 10.85], "O51": [7.59, 6.76, 9.45], "O55": [4.93, 6.34, 8.99], "O63": [9.73, 8.87, 9.86], "O66": [2.8, 7.59, 7.68], "Te75": [4.12, 8.0, 9.14], "Te77": [12.26, 4.79, 7.31], "Te91": [3.53, 3.43, 10.07], "N103": [2.44, 4.47, 8.58]}}, {"charge": "−1", "unpaired_electrons": 0, "carriers": "on or beside the defect", "formation_energy_in_hse06_ev": 5.53, "formation_energy_in_r2scan_ev": 4.8, "correction_included_in_hse06_ev": -0.01, "bonds_of_the_added_N": "Te at 1.98, Te at 2.03, Te at 2.13 Å", "trapped_pairs": [{"what": "two holes, on a Te that five or six short bonds show to be hexavalent", "mainly_on": [{"atom": "Te80", "from_the_added_atom_angstrom": 2.0, "bonds": "O at 1.90, O at 1.91, O at 1.91, O at 1.98, O at 1.98, N at 1.98 Å"}]}], "other_minima": [{"uncorrected_energy_over_this_in_hse06_ev": 0.2, "unpaired_electrons": 0}, {"uncorrected_energy_over_this_in_hse06_ev": 0.91, "unpaired_electrons": 0}], "unpaired_electrons_tried_in_either_method": [0, 2], "starts": {"HSE06": 3, "r²SCAN": 45}, "largest_force_ev_per_angstrom": 0.037, "relaxed_positions_of_atoms_that_moved_over_0.15_angstrom": {"O1": [1.9, 4.9, 8.54], "O3": [2.19, 2.81, 13.54], "O4": [10.91, 5.2, 8.32], "O5": [1.4, 1.14, 5.37], "O6": [5.98, 5.99, 4.78], "O7": [8.07, 10.81, 8.92], "O8": [3.94, 1.66, 4.36], "O9": [0.95, 12.19, 8.21], "O10": [4.47, 11.19, 2.17], "O11": [8.18, 6.7, 3.05], "O14": [11.71, 0.48, 3.03], "O15": [10.11, 11.78, 7.33], "O16": [10.46, 5.23, 3.19], "O17": [0.75, 2.88, 7.47], "O18": [10.47, 2.22, 8.57], "O19": [0.08, 1.31, -0.18], "O20": [2.2, 3.82, 4.9], "O22": [5.82, 7.86, -0.96], "O24": [7.79, 1.61, 8.7], "O25": [0.54, 7.72, 5.96], "O26": [10.08, 2.69, 3.48], "O27": [9.4, 2.54, 10.94], "O29": [0.5, 8.45, -0.02], "O31": [11.98, 7.74, 8.39], "O33": [4.67, 1.94, 1.87], "O34": [3.61, 9.74, 8.83], "O35": [6.37, 9.32, 4.29], "O36": [0.68, 5.83, 10.86], "O37": [1.4, 5.52, 2.88], "O38": [11.88, 3.92, 1.15], "O40": [6.23, 10.56, 0.16], "O41": [1.24, 10.67, 10.23], "O42": [5.3, 9.7, 6.74], "O43": [4.21, 8.1, 4.68], "O44": [8.85, 5.11, 0.79], "O45": [7.5, 7.82, 6.27], "O46": [4.73, 8.53, 1.69], "O47": [9.88, 6.26, 5.53], "O48": [10.84, 3.86, 5.74], "O49": [5.72, 3.59, 5.57], "O50": [3.74, -0.04, 6.76], "O51": [7.45, 5.78, 9.44], "O52": [8.77, 10.48, 0.38], "O53": [3.23, 0.66, 9.26], "O54": [6.62, 2.1, 3.7], "O55": [4.34, 5.53, 9.07], "O56": [1.72, 10.48, 1.47], "O57": [2.92, 7.55, 10.25], "O58": [3.28, 5.02, 0.0], "O59": [2.67, 0.57, 11.74], "O60": [1.71, 8.15, 3.24], "O61": [7.63, 11.71, 4.65], "O62": [8.46, 2.34, 5.74], "O63": [9.9, 8.98, 9.82], "O64": [9.13, 0.52, 2.26], "O65": [7.28, 1.21, 0.53], "O66": [2.61, 7.37, 7.56], "O67": [8.23, 7.66, 0.3], "Te70": [9.55, 6.47, 1.91], "Te72": [8.07, 9.3, 10.11], "Te75": [4.24, 7.39, 8.81], "Te76": [3.05, 1.05, 2.37], "Te77": [12.2, 4.93, 7.04], "Te78": [7.54, 11.52, 1.46], "Te80": [1.57, 0.7, 10.18], "Te81": [2.44, 6.68, 0.39], "Te83": [6.67, 6.25, 11.06], "Te84": [2.79, 2.23, 5.79], "Te85": [0.9, 3.69, 3.15], "Te88": [6.79, 1.61, 5.58], "Te89": [11.12, 7.23, 9.9], "Te90": [11.4, 1.51, 7.08], "Te91": [3.06, 3.87, 9.57], "Te92": [9.44, 4.34, 4.61], "Te93": [4.45, -0.65, 8.42], "Te94": [7.72, 9.84, 5.5], "Te95": [7.88, 3.59, 9.01], "Te96": [8.96, 6.95, 7.01], "Te97": [12.05, 10.49, 0.21], "Te98": [2.47, 6.71, 4.12], "Te99": [9.44, 12.28, 9.01], "Te101": [4.45, 10.03, 0.68], "Te102": [11.44, 3.23, 10.63], "N103": [1.55, 2.68, 10.23]}}, {"charge": "−2", "unpaired_electrons": 1, "carriers": "on or beside the defect", "formation_energy_in_hse06_ev": 8.15, "formation_energy_in_r2scan_ev": 6.77, "correction_included_in_hse06_ev": 0.02, "bonds_of_the_added_N": "Te at 1.97, Te at 2.12 Å", "atoms_with_most_spin": [{"atom": "N103", "spin": 0.88}], "unpaired_electrons_tried_in_either_method": [1], "starts": {"HSE06": 2, "r²SCAN": 38}, "largest_force_ev_per_angstrom": 0.041, "relaxed_positions_of_atoms_that_moved_over_0.15_angstrom": {"O1": [3.9, 4.76, 5.94], "O6": [6.01, 6.09, 4.65], "O28": [6.16, 3.45, 8.11], "O32": [8.34, 5.1, 6.65], "O45": [7.61, 7.74, 6.37], "O47": [10.16, 6.34, 5.65], "O49": [6.22, 3.6, 5.22], "O63": [9.74, 8.86, 9.88], "Te69": [5.66, 5.1, 6.29], "Te85": [0.48, 3.6, 3.23], "Te92": [9.61, 4.58, 4.98], "Te95": [7.78, 3.28, 8.95], "N103": [2.14, 4.61, 8.98]}}, {"charge": "−3", "unpaired_electrons": 0, "lowest_of_the_charges_tried_at_fermi_levels": "above 2.06 eV", "formation_energy_in_hse06_ev": 9.25, "formation_energy_in_r2scan_ev": 7.48, "correction_included_in_hse06_ev": 0.21, "bonds_of_the_added_N": "Te at 1.87, Te at 1.89 Å", "unpaired_electrons_tried_in_either_method": [0], "starts": {"HSE06": 2, "r²SCAN": 15}, "largest_force_ev_per_angstrom": 0.024, "relaxed_positions_of_atoms_that_moved_over_0.15_angstrom": {"O1": [3.93, 4.8, 5.79], "O4": [11.23, 5.06, 8.88], "O5": [1.31, 1.32, 5.69], "O6": [6.08, 6.11, 4.63], "O9": [0.5, 11.79, 7.76], "O11": [8.57, 6.3, 3.19], "O14": [11.95, 0.33, 3.04], "O16": [11.16, 5.08, 3.64], "O18": [10.22, 1.92, 8.25], "O26": [10.73, 2.59, 3.64], "O28": [6.14, 3.52, 8.16], "O32": [8.35, 5.05, 6.67], "O42": [5.08, 9.91, 6.98], "O45": [7.65, 7.71, 6.42], "O48": [10.79, 3.77, 6.2], "O49": [6.25, 3.61, 5.22], "O55": [4.93, 6.33, 8.96], "O61": [7.43, 11.5, 4.61], "O62": [8.58, 2.1, 4.92], "O63": [9.74, 8.92, 9.82], "O66": [2.8, 7.59, 7.68], "Te69": [5.68, 5.13, 6.24], "Te75": [4.11, 7.98, 9.17], "Te77": [12.68, 4.84, 7.65], "Te82": [5.52, 7.56, 3.5], "Te84": [2.7, 2.6, 5.74], "Te90": [11.46, 1.72, 6.71], "Te92": [9.62, 4.54, 4.97], "Te95": [7.76, 3.31, 8.97], "Te96": [9.06, 6.81, 7.18], "N103": [2.37, 4.57, 8.89]}}]}